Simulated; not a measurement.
{"formula": "MgAl2O4", "space_group": "Fd-3m", "property": "a dopant's or impurity's charge states, levels and formation energy", "of": {"defect": "Na on Mg's site"}, "series": ["Guests on Mg's site in MgAl2O4 (Fd-3m)", "Na on Mg's site in different crystals"], "results": {"r²SCAN": {"method": {"name": "r²SCAN supercell at one k-point, searched from several starting structures in PBEsol, corrected for its size, and set against HSE06's band edges, with the energies of the states that are stable or nearly so from a larger supercell of 182 atoms", "program": "VASP 6.6.1 for the supercells and the alignment of the band edges, and our DFT code for the host's permittivities, gap in HSE06 and competing phases, with our own scripts for the search, the relaxations and the size correction", "known_error": "As it's run here, 23 levels of single acceptors were 0.20 eV from measured ones on average, or 48% of their mean depth, and mostly too deep. It gave no value for 1 more, which may be the harder ones. The tests of the method as it's run here weren't blind: the calculation, and our rules for which values count, were refined after results on those cases had been seen, though nothing was fitted to them. With earlier builds and no larger supercell, a blind test missed our pass mark on 15 acceptors, whose depths were 0.20 eV from measured ones on average (75% of the mean depth), and mostly too large. Localised holes have come out as much as 0.8 eV too deep, which for Zn in Ga₂O₃ was 108% of the measured depth. Formation energies were checked only for 8 interstitial 3d metals in Si, and were 0.43 eV (16%) from measured ones on average, and mostly too low.", "formation_energies": "They are VASP's, all lowered by 0.04 eV, which is our DFT code's difference from it on single points at a charge of −1, each with its own elements. That is because VASP's PAW files here are lighter."}, "values": {"host_band_gap_in_HSE06_eV": 7.18, "stable_charges": [0, -1], "further_charges_may_be_stable": true, "transition_levels": [{"charges": "0/-1", "rests_on": "the carrier's orbital in the distorted cell without it, which avoids self-interaction", "above_valence_band_eV": 2.0, "below_conduction_band_eV": 5.18, "kind": "hole localised at the defect"}], "formation_energy_with_fermi_level_at_valence_band_top_eV": {"0": 2.2, "-1": 4.2}, "formation_energy_with_fermi_level_in_mid_gap_eV": 0.61, "growth_for_these_energies": {"favours_the_defect": "most", "chemical_potentials_from_elements_at_0_K_eV": {"Na": -2.44, "Mg": -5.14}, "in_equilibrium_with": ["O₂ gas at 1000 K and 1 bar", "solid NaAlO₂ from the Materials Project", "solid Al₂O₃ from the Materials Project"]}, "unpaired_electrons": {"0": 1, "-1": 0}, "capture_of_a_carrier": {"charge_before": 0, "captures": "electron", "zero_phonon_line_eV": 5.18, "relaxation_energy_eV": 1.31, "mean_phonon_energy_meV": 82, "huang_rhys_factor": 16.0, "classical_barrier_to_nonradiative_capture_eV": 2.87, "emission_peak_if_radiative_eV": 3.88, "emission_width_at_300_K_eV": 0.8}}, "bader_charges": {"method": "Bader's partition of r²SCAN's density in our DFT code, on VASP's structures and spins, in units of e. They are usually much smaller than formal charges.", "by_the_cell's_charge": {"−1": {"guest": 0.85, "atom_that_it_replaces": 1.75, "nearest_neighbours": [{"element": "O", "count": 4, "mean_charge": -1.72, "in_the_perfect_crystal": -1.73}]}}}, "second_code": {"method": "Our DFT code repeated the stable states in r²SCAN as single points on VASP's structures and spins, with its own PAW files and its own energies of the elements. It then searched each for a lower electronic state, with the spin free and the atoms held. The structures, the band edges, any change in a larger supercell and any hydrogen-like estimate are taken from the first calculation, so those aren't checked. For a localised carrier only the closed shell at its structure was repeated, since its energy is taken from that.", "levels_above_valence_band": {"(0/−1)": {"VASP_eV": 2.0, "dft_eV": 1.97, "difference_as_percent_of_the_gap": -0.4}}, "formation_energy_from_the_elements_in_mid_gap": {"VASP_eV": 3.35, "dft_eV": 3.31, "difference_as_percent": -1.1}, "search_by_charge": {"−1": "It found no state more than 0.05 eV lower."}}}, "HSE06": {"method": {"name": "HSE06 supercell at one k-point, with the atoms relaxed from where r²SCAN left them after a search in PBEsol, and also from where the other hybrid did, and corrected for its size, with r²SCAN's changes of energy in a larger supercell of 182 atoms", "program": "Our DFT code, after the semilocal runs in VASP 6.6.1, with our own scripts for the search, the relaxations and the size correction", "known_error": "As it's run here, 22 levels of single acceptors were 0.12 eV from measured ones on average, or 29% of their mean depth. It gave no value for 2 more, which may be the harder ones. The tests of the method as it's run here weren't blind: the calculation, and our rules for which values count, were refined after results on those cases had been seen, though nothing was fitted to them. It usually binds a localised hole less deeply than the study in r²SCAN does."}, "values": {"host_band_gap_eV": 7.18, "stable_charges": [1, 0, -1], "further_charges_may_be_stable": true, "transition_levels": [{"charges": "+1/0", "above_valence_band_eV": 0.62, "below_conduction_band_eV": 6.57}, {"charges": "0/-1", "above_valence_band_eV": 1.01, "below_conduction_band_eV": 6.17}], "capture_of_a_carrier": {"charge_before": 0, "captures": "electron", "zero_phonon_line_eV": 6.17, "relaxation_energy_eV": 1.33, "mean_phonon_energy_meV": 82, "huang_rhys_factor": 16.3, "classical_barrier_to_nonradiative_capture_eV": 4.39, "emission_peak_if_radiative_eV": 4.84, "emission_width_at_300_K_eV": 0.81}}}, "DD-RSH-CAM": {"method": {"name": "DD-RSH-CAM supercell at one k-point, with the atoms relaxed from where r²SCAN left them after a search in PBEsol, and corrected for its size, with r²SCAN's changes of energy in a larger supercell of 182 atoms", "program": "Our DFT code, after the semilocal runs in VASP 6.6.1, with our own scripts for the search, the relaxations and the size correction", "known_error": "As it's run here, 20 levels of single acceptors were 0.53 eV from measured ones on average, or 122% of their mean depth, and mostly too deep. We count that as a miss. It gave no value for 4 more, which may be the harder ones. The tests of the method as it's run here weren't blind: the calculation, and our rules for which values count, were refined after results on those cases had been seen, though nothing was fitted to them. Localised holes have come out over 1 eV too deep, which for Li in MgO is over 150% of the measured depth."}, "values": {"host_band_gap_eV": 9.23, "stable_charges": [1, 0, -1], "further_charges_may_be_stable": true, "transition_levels": [{"charges": "+1/0", "above_valence_band_eV": 2.08, "below_conduction_band_eV": 7.16}, {"charges": "0/-1", "above_valence_band_eV": 2.52, "below_conduction_band_eV": 6.71}], "capture_of_a_carrier": {"charge_before": 0, "captures": "electron", "zero_phonon_line_eV": 6.71, "relaxation_energy_eV": 1.63, "mean_phonon_energy_meV": 81, "huang_rhys_factor": 20.1, "classical_barrier_to_nonradiative_capture_eV": 3.97, "emission_peak_if_radiative_eV": 5.08, "emission_width_at_300_K_eV": 0.89}}}}, "agreement": "The functionals r²SCAN, HSE06 and DD-RSH-CAM agree that this defect can turn negative (an acceptor level), but not on whether it can also turn positive (a donor level): in r²SCAN it is stable at a charge of 0 and −1; in HSE06 and DD-RSH-CAM at +1, 0 and −1. A level counts here however deep it is, and needn't dope the crystal. Further charges may be stable in each. Of the levels that can be compared, (0/−1) differs most: r²SCAN, HSE06 and DD-RSH-CAM put it 28%, 14% and 27% of the way up their gaps, and differ by 14% of the gap. These results aren't independent: the hybrids start from r²SCAN's structures and spins, or from each other's, and try no other charge, and r²SCAN takes HSE06's band edges. At a charge of +1 their spins differ, with a net moment of 0 μB in r²SCAN, 2 μB in HSE06 and 2 μB in DD-RSH-CAM.", "formation_energy_from_the_elements_in_mid_gap": {"about": "The guest comes from its element at 0 K, and any atom that it replaces returns to its own, so no compound limits their chemical potentials. The Fermi level is in the middle of HSE06's gap, and each method has its own lowest charge there. The elements have r²SCAN's structures and magnetic orders in each method, but for weak moments and moves worth under 0.05 eV, and any change that r²SCAN found in a larger supercell is added in each. Unless it's noted otherwise, the r²SCAN and rev-vdW-DF2 values are VASP's, shifted by our DFT code's difference from it on single points in r²SCAN. The HSE06 value comes from the same code and supercells as its levels, with no dispersion forces. The rev-vdW-DF2 value comes from single points in VASP on r²SCAN's structures and spins, at each charge within 0.5 eV of the lowest in r²SCAN. HSE06's and rev-vdW-DF2's formation energies haven't been checked against measurements.", "r²SCAN": {"program": "VASP, shifted towards our DFT code", "charge": -1, "energy_eV": 3.31}, "HSE06": {"program": "our DFT code", "charge": -1, "energy_eV": 3.23, "by_charge_with_fermi_level_at_valence_band_top_eV": {"+1": 5.2, "0": 5.82, "−1": 6.83}}, "rev-vdW-DF2": {"program": "VASP, shifted towards our DFT code", "charge": -1, "energy_eV": 3.37}, "agreement": {"on_the_sign": "they agree", "spread_eV": 0.14, "spread_as_percent_of_the_mean_size": 4}}, "explaining_quantities": {"about": "These are for the first supercell, and the charges that came out stable, except those whose energy is only an estimate. Each functional relaxes from the last one's structure, and stops once it's predicted to gain under 8 meV more (16 in r²SCAN, after its first step), so distances may be a few hundredths of an Å off its own minimum, or still the last one's. One k-point can split bonds that should be equal, by as much as 6% for a soft centre in a narrow gap, and so a splitting of that size doesn't show a real distortion. A guest's move off its site may be false too. Orbitals are Kohn–Sham ones at the supercell's one k-point, which misses the band edges, and count from that functional's own valence-band top with no correction for the cell's charge, so they aren't transition levels. The nearest atoms needn't all be bonded.", "host_band_edges_on_r²SCAN's_structure_with_the_mean_potentials_aligned": {"r²SCAN": {"valence_band_top_eV": 0.0, "conduction_band_bottom_eV": 6.2}, "HSE06": {"valence_band_top_eV": -0.86, "conduction_band_bottom_eV": 6.32}}, "host_static_permittivity_in_r²SCAN_principal_values": [8.0, 8.0, 8.0], "r²SCAN": {"moments_and_shares": "within VASP's atomic spheres", "nearest_atoms_of_the_replaced_atom_Å": {"O": [1.94, 1.94, 1.94, 1.94]}, "by_charge": {"0": {"nearest_atoms_Å": {"O": [2.06, 2.06, 2.06, 2.09]}, "guest_off_its_site_Å": 0.03, "largest_move_of_a_host_atom_Å": 0.18, "percent_of_the_trapped_carrier_on_the_guest": 3}, "-1": {"no_atom_moved_in_this_functional": true, "nearest_atoms_Å": {"O": [2.05, 2.05, 2.05, 2.05]}, "guest_off_its_site_Å": 0.0, "largest_move_of_a_host_atom_Å": 0.11, "the_cell's_moment_μB": 0, "highest_filled_orbital": {"eV": 0.44, "percent_on_the_guest": 1}, "lowest_empty_orbital": {"eV": 7.06, "percent_on_the_guest": 0}}}}, "HSE06": {"moments_and_shares": "Hirshfeld's and Voronoi's, in our DFT code", "nearest_atoms_of_the_replaced_atom_Å": {"O": [1.94, 1.94, 1.94, 1.94]}, "by_charge": {"+1": {"nearest_atoms_Å": {"O": [2.05, 2.05, 2.11, 2.11]}, "guest_off_its_site_Å": 0.03, "largest_move_of_a_host_atom_Å": 0.19, "the_cell's_moment_μB": 2, "moment_on_the_guest_μB": 0.04, "highest_filled_orbital": {"eV": 0.18, "percent_on_the_guest": 2}, "lowest_empty_orbital": {"eV": 1.39, "percent_on_the_guest": 4}}, "0": {"nearest_atoms_Å": {"O": [2.06, 2.06, 2.06, 2.11]}, "guest_off_its_site_Å": 0.02, "largest_move_of_a_host_atom_Å": 0.19, "the_cell's_moment_μB": 1, "moment_on_the_guest_μB": 0.02, "highest_filled_orbital": {"eV": 0.3, "percent_on_the_guest": 2}, "lowest_empty_orbital": {"eV": 1.58, "percent_on_the_guest": 3}}, "-1": {"nearest_atoms_Å": {"O": [2.06, 2.06, 2.07, 2.07]}, "guest_off_its_site_Å": 0.0, "largest_move_of_a_host_atom_Å": 0.13, "the_cell's_moment_μB": 0, "highest_filled_orbital": {"eV": 0.36, "percent_on_the_guest": 2}, "lowest_empty_orbital": {"eV": 8.05, "percent_on_the_guest": 1}}}}, "DD-RSH-CAM": {"moments_and_shares": "Hirshfeld's and Voronoi's, in our DFT code", "nearest_atoms_of_the_replaced_atom_Å": {"O": [1.95, 1.95, 1.95, 1.95]}, "by_charge": {"+1": {"nearest_atoms_Å": {"O": [2.05, 2.05, 2.12, 2.12]}, "guest_off_its_site_Å": 0.01, "largest_move_of_a_host_atom_Å": 0.17, "the_cell's_moment_μB": 2, "moment_on_the_guest_μB": 0.05, "highest_filled_orbital": {"eV": 0.13, "percent_on_the_guest": 2}, "lowest_empty_orbital": {"eV": 4.48, "percent_on_the_guest": 6}}, "0": {"nearest_atoms_Å": {"O": [2.06, 2.06, 2.06, 2.14]}, "guest_off_its_site_Å": 0.04, "largest_move_of_a_host_atom_Å": 0.15, "the_cell's_moment_μB": 1, "moment_on_the_guest_μB": 0.02, "highest_filled_orbital": {"eV": 0.26, "percent_on_the_guest": 2}, "lowest_empty_orbital": {"eV": 4.78, "percent_on_the_guest": 5}}, "-1": {"nearest_atoms_Å": {"O": [2.08, 2.08, 2.08, 2.08]}, "guest_off_its_site_Å": 0.0, "largest_move_of_a_host_atom_Å": 0.13, "the_cell's_moment_μB": 0, "highest_filled_orbital": {"eV": 0.31, "percent_on_the_guest": 2}, "lowest_empty_orbital": {"eV": 10.16, "percent_on_the_guest": 1}}}}}, "structure": {"host": {"relaxed_in": "r²SCAN", "relaxed_by": "our DFT code", "origin_choice": 2, "cell": {"a": 8.085}, "sites": [["Mg", "8a", 0.125, 0.125, 0.125], ["Al", "16d", 0.5, 0.5, 0.5], ["O", "32e", 0.2636, 0.2636, 0.2636]], "starting_structure": "a measured one from the Crystallography Open Database"}, "defect_in_r²SCAN": {"supercell_vectors_Å": [[-8.085, -4.042, 4.042], [-4.042, 4.042, 8.085], [-4.042, 8.085, -4.042]], "the_16_nearest_atoms_from_the_guest_by_charge_Å": {"0": [["O", 1.17, -1.2, -1.2], ["O", -1.2, -1.2, 1.17], ["O", -1.2, 1.18, -1.2], ["O", 1.2, 1.2, 1.2], ["Al", 3.01, -1.05, -1.04], ["Al", -1.04, -1.05, 3.01], ["Al", -1.05, 3.02, -1.05], ["O", -0.9, 0.87, 3.12], ["O", 3.12, 0.87, -0.9], ["Al", -1.03, 1.01, -3.04], ["Al", -3.04, 1.01, -1.03], ["Al", -1.04, -3.05, 0.99], ["Al", 0.99, -3.05, -1.04], ["Al", 1.0, -1.04, -3.04], ["Al", -3.04, -1.04, 1.0], ["O", 3.12, -0.92, 0.89]], "-1": [["O", 1.19, -1.18, -1.19], ["O", -1.19, -1.18, 1.19], ["O", 1.18, 1.19, 1.18], ["O", -1.18, 1.19, -1.18], ["Al", -1.02, -3.02, 1.02], ["Al", 1.02, -3.02, -1.02], ["Al", 3.02, 1.02, 1.02], ["Al", 1.03, 1.02, 3.02], ["Al", -1.02, -1.02, 3.03], ["Al", -3.02, 1.03, -1.02], ["Al", 3.03, -1.02, -1.02], ["Al", -1.02, 1.03, -3.03], ["Al", 1.03, -1.02, -3.03], ["Al", -3.03, -1.02, 1.03], ["Al", -1.02, 3.03, -1.02], ["Al", 1.02, 3.03, 1.02]]}}}, "notes": {"on all the methods": ["Charges from +1 to −1 were calculated, in a supercell of 84 atoms whose images lie 9.9 Å apart. There, at one mean-value k-point, away from Γ, VASP relaxed 16 defect structures with PBEsol, and then, with r²SCAN, the best at each charge that the defect held. A relaxation stops, often at its first step in the second functional, once it is predicted to gain under 4 meV more in the first or 8 meV in the second (16 after its first step), and that gain is counted. One that runs out of steps may have up to 50 meV left. The size correction (after Kumagai and Oba) uses a static permittivity of 8.0. Of the structures in PBEsol, 4 began from random distortions, at a charge of −1. Where PBEsol left other forms near the best there, the lowest few were relaxed in r²SCAN too. That stage found no clearly lower state that is counted.", "Only the nearest neighbours are listed, so longer bonds may be left out.", "Every value leaves out spin–orbit coupling, which in r²SCAN hardly changes the host's gap.", "The host was relaxed with its symmetry kept. On a coarser k-mesh that both codes took, VASP's gap with the supercell's PAW files differs from our DFT code's in HSE06 by −0.018 eV (−0.3%), and in DD-RSH-CAM by −0.079 eV (−0.9%). The conduction-band bottom is set by our DFT code's gap, so depths below it from VASP's cells would change by as much against VASP's own.", "DD-RSH-CAM's share of exact exchange comes from the electronic permittivity in r²SCAN, and wasn't made self-consistent. Fitted to the screening in the random-phase approximation on r²SCAN's bands, its inverse range is 1.50 Å⁻¹.", "The search can still miss a lower structure. In 91 settled defects of a random sample, twelve further random starting structures at each charge that they held lowered the least energy at some Fermi level by over 0.1 eV in 11, in r²SCAN's first supercell. The median of those falls was 0.4 eV (17% of the gap), and the largest 1.9 eV. Counting unstable charges too, 27 of 424 states fell by over 0.1 eV. This record's values include no such further random structures.", "To scale any error here, 0.1 eV is 1.4% of this crystal's gap in HSE06. The tests and other runs of ours that the methods' notes cite mostly used earlier builds of the programs."], "on r²SCAN": ["Aligned by the mean electrostatic potential, HSE06's valence-band top lies 0.86 eV below r²SCAN's, and its conduction-band bottom 0.11 eV above r²SCAN's, whose gap is 6.20 eV with the supercell's settings. Unless it is said below, a deep level stays put while those edges move, so its depth changes by that edge's shift.", "With r²SCAN, VASP also relaxed the states that are stable or nearly so in a larger supercell, of 182 atoms whose images lie 12.8 Å apart, and corrected them likewise. That changed their energies by 0.00 eV at 0 with the hole trapped and −0.02 eV at −1. The results include those changes, while the structures and the relaxation that follows a capture are the first cell's. Any other charge takes the change of the nearest one that was repeated without a trapped carrier. Counting from the valence-band top, the first cell alone gave (0/−1) at 2.02 eV.", "At the level (0/−1) the hole is localised on a single O (one with 3 Al and 1 Na neighbours). Its energy is taken from the orbital that it empties, in the distorted cell with that orbital filled, since r²SCAN would spread it out, and moves with the valence-band top from r²SCAN to HSE06. It isn't known whether the defect can turn positive, since no starting structure put a second hole into the first one's distortion.", "At a charge of −1, it has 4 O at 2.05 Å, where Mg had 4 O at 1.94 Å. At a charge of 0 the defect has the localised hole. 71% of its orbital is on one O, with 14% in all on two more O nearby. The first O's 3 bonds to Al, of 1.86 Å, lengthen by 0.08 Å, and its bond to Na, of 2.05 Å, lengthens by 0.04 Å.", "At a charge of 0 the defect can capture an electron from the conduction-band bottom, which frees 5.18 eV. The atoms then move, by 1.3 amu^½ Å in mass-weighted distance, and give 1.31 eV to phonons, so the emission peaks at 3.88 eV. Of that relaxation, 0.45 eV is the correction for the cell's size, mostly for the ions' polarisation beyond it. The motion and its forces are only those within the cell. By the forces that set off that motion, the phonons' mean energy is 82 meV, and so the Huang–Rhys factor is 16. That makes the band 0.77 eV wide at half its height in the cold, and 0.80 eV at 300 K. The two states' parabolas cross 2.9 eV up, which is the classical barrier to capture without light. Any error in HSE06's gap passes into these energies. Stiff modes rule the phonons' mean energy, so the Huang–Rhys factor is a lower bound. In our tests of an earlier version of this method in GaN, emission peaks were 0.15 to 0.9 eV too low, or 4 to 26% of its gap.", "By this method a hole also traps itself in the perfect crystal, by 0.67 eV, so no more than the rest of its depth binds it to the defect.", "With the Fermi level at the valence-band top, the formation energy is 3.24 eV at a charge of +1. By these runs that charge is never stable, and in a larger cell the defect may not keep it.", "O₂ is taken as no richer than at 1000 K and 1 bar, and all else is at 0 K. With the Fermi level less than 2.98 eV below the conduction-band bottom its energy is below zero, so it would form until it had pushed the Fermi level back.", "HSE06 often makes so wide a gap too narrow, by a few tenths of an eV or, in the widest, by over 2 eV, so levels may lie further from one edge or both than is given, and one just inside the true gap may be missed. The edges' error also passes into the formation energies of charged states, and of those with a shallow or localised carrier.", "The chemical potentials rest on energies at 0 K in r²SCAN, by our DFT code, of the elements, the host and any competing phases, each relaxed within its symmetry and searched for lower magnetic states in small cells. Those phases were picked from lists of known and predicted crystals by earlier calculations and learned potentials' estimates, so one may have been missed. Unmeasured cells that seem to be only the host with a little of the guest weren't counted."], "on HSE06": ["Our DFT code then relaxed the perfect cell and five of the defect's structures in HSE06, on the same lattice. The perfect cell's atoms hardly moved. The valence-band top and the gap of 7.18 eV are HSE06's by our DFT code for the crystal's own cell, whose atoms were relaxed likewise, but on a k-mesh and with its symmetry kept. That hardly changed the gap.", "At each structure's end our DFT code searched for a lower electronic state, with the net spin free. The atoms were held in that search, so it can miss a state that is lower only once they have moved. For the states that count it found none more than 0.03 eV lower.", "At a charge of +1 the defect was also relaxed from the structure and spin that it has in DD-RSH-CAM, which gave the state that counts, whose gain on relaxing is from there.", "With r²SCAN, VASP also relaxed the states that are stable or nearly so in a larger supercell, of 182 atoms whose images lie 12.8 Å apart, and corrected them likewise. That changed their energies by 0.00 eV at 0 and −0.02 eV at −1. HSE06 wasn't run in that cell, and its energies at those charges are given the same changes. Any other charge takes the change of the nearest one that was repeated without a trapped carrier. Where its own hole is spread and not trapped, that state takes the change of the one without it.", "As the Fermi level rises through the gap, the defect's charge goes from +1 to 0, then −1. (+1/0) lies 0.62 eV above the valence-band top and 6.57 eV below the conduction-band bottom. (0/−1) lies 1.01 eV above the valence-band top and 6.17 eV below the conduction-band bottom.", "Counting from the valence-band top, the study from r²SCAN's energies, in the same gap, has (0/−1) at 2.00 eV. That study's energy at a charge of 0 isn't plain r²SCAN's, whose self-interaction tends to spread a carrier. The trapped hole's energy is taken from its orbital, as calculated in the same structure without that carrier.", "At a charge of −1, it has 4 O at 2.07 Å, where Mg had 4 O at 1.94 Å. At a charge of 0, with one unpaired electron and 64% of the atoms' spin on one O, it has 4 O at 2.06 to 2.11 Å, where Mg had 4 O at 1.94 Å. At a charge of +1, with two unpaired electrons and 62% of the atoms' spin on two O, it has 4 O at 2.05 to 2.11 Å, where Mg had 4 O at 1.94 Å.", "The defect's own relaxation in HSE06 gained 0.05 eV at +1, 0.01 eV at 0 and 0.01 eV at −1. With self-interaction taken out, the study in r²SCAN traps a hole 2.00 eV from the valence-band top, at a charge of 0. Methods can differ by half an eV or more on such a carrier, even on one structure.", "At a charge of 0 the defect can capture an electron from the conduction-band bottom, which frees 6.17 eV. The atoms then move, by 1.3 amu^½ Å in mass-weighted distance, and give 1.33 eV to phonons, so the emission peaks at 4.84 eV. Of that relaxation, 0.43 eV is the correction for the cell's size, mostly for the ions' polarisation beyond it. The motion and its forces are only those within the cell. By the forces that set off that motion, the phonons' mean energy is 82 meV, and so the Huang–Rhys factor is 16. That makes the band 0.78 eV wide at half its height in the cold, and 0.81 eV at 300 K. The two states' parabolas cross 4.4 eV up, which is the classical barrier to capture without light. Any error in HSE06's gap passes into these energies. Stiff modes rule the phonons' mean energy, so the Huang–Rhys factor is a lower bound. This hybrid's light, as it's calculated here, wasn't checked against measurement.", "No starting structure put a second hole into the first one's distortion, so a state with two may lie lower than any here, which would deepen its level or add one.", "In the study in r²SCAN, the last hole at a charge of +1 is bound hardly more deeply, if at all, than one that traps itself in the perfect crystal, which gains 0.67 eV with its self-interaction avoided. So it may belong or pass to the host, and that charge may not be stable. HSE06 often makes so wide a gap too narrow, by a few tenths of an eV or, in the widest, by over 2 eV, so levels may lie further from one edge or both than is given, and one just inside the true gap may be missed.", "The search can miss holes that are trapped on separate anions, and the hybrid was given a further start for them only where its notes say so, on one choice of atoms. So a state with several holes may lie lower than any here, by some tenths of an eV or more, which would move or add levels on the valence band's side."], "on DD-RSH-CAM": ["Our DFT code then relaxed the perfect cell and five of the defect's structures in DD-RSH-CAM, on the same lattice. The perfect cell's atoms moved by up to 0.01 Å, which gained 0.05 eV, and the defect's structures were given the same moves beforehand. The valence-band top and the gap of 9.24 eV are DD-RSH-CAM's by our DFT code for the crystal's own cell, whose atoms were relaxed likewise, but on a k-mesh and with its symmetry kept. That narrowed the gap by 0.02 eV. DD-RSH-CAM's share of exact exchange falls from 100% at short range to 34% at long range, which is the inverse of the crystal's electronic permittivity, and is half way between at 0.3 Å.", "At each structure's end our DFT code searched for a lower electronic state, with the net spin free. The atoms were held in that search, so it can miss a state that is lower only once they have moved. For the states that count it found none more than 0.03 eV lower.", "With r²SCAN, VASP also relaxed the states that are stable or nearly so in a larger supercell, of 182 atoms whose images lie 12.8 Å apart, and corrected them likewise. That changed their energies by 0.00 eV at 0 and −0.02 eV at −1. DD-RSH-CAM wasn't run in that cell, and its energies at those charges are given the same changes. Any other charge takes the change of the nearest one that was repeated without a trapped carrier. Where its own hole is spread and not trapped, that state takes the change of the one without it.", "As the Fermi level rises through the gap, the defect's charge goes from +1 to 0, then −1. (+1/0) lies 2.08 eV above the valence-band top and 7.16 eV below the conduction-band bottom. (0/−1) lies 2.52 eV above the valence-band top and 6.71 eV below the conduction-band bottom.", "Counting from the valence-band top, the study from r²SCAN's energies, in HSE06's gap of 7.2 eV, has (0/−1) at 2.00 eV. That puts (0/−1) 5.18 eV below HSE06's conduction-band bottom. That study's energy at a charge of 0 isn't plain r²SCAN's, whose self-interaction tends to spread a carrier. The trapped hole's energy is taken from its orbital, as calculated in the same structure without that carrier.", "At a charge of −1, it has 4 O at 2.08 Å, where Mg had 4 O at 1.95 Å. At a charge of 0, with one unpaired electron and 78% of the atoms' spin on one O, it has 4 O at 2.06 to 2.14 Å, where Mg had 4 O at 1.95 Å. At a charge of +1, with two unpaired electrons and 77% of the atoms' spin on two O, it has 4 O at 2.05 to 2.12 Å, where Mg had 4 O at 1.95 Å.", "The defect's own relaxation in DD-RSH-CAM gained 0.88 eV at +1, 0.04 eV at 0 and 0.01 eV at −1. With self-interaction taken out, the study in r²SCAN traps a hole 2.00 eV from the valence-band top, at a charge of 0. Methods can differ by half an eV or more on such a carrier, even on one structure.", "At a charge of 0 the defect can capture an electron from the conduction-band bottom, which frees 6.71 eV. The atoms then move, by 1.5 amu^½ Å in mass-weighted distance, and give 1.63 eV to phonons, so the emission peaks at 5.08 eV. Of that relaxation, 0.46 eV is the correction for the cell's size, mostly for the ions' polarisation beyond it. The motion and its forces are only those within the cell. By the forces that set off that motion, the phonons' mean energy is 81 meV, and so the Huang–Rhys factor is 20. That makes the band 0.86 eV wide at half its height in the cold, and 0.89 eV at 300 K. The two states' parabolas cross 4.0 eV up, which is the classical barrier to capture without light. Any error in DD-RSH-CAM's gap passes into these energies. Stiff modes rule the phonons' mean energy, so the Huang–Rhys factor is a lower bound. This hybrid's light, as it's calculated here, wasn't checked against measurement.", "No starting structure put a second hole into the first one's distortion, so a state with two may lie lower than any here, which would deepen its level or add one.", "In the study in r²SCAN, the last hole at a charge of +1 is bound hardly more deeply, if at all, than one that traps itself in the perfect crystal, which gains 0.67 eV with its self-interaction avoided. So it may belong or pass to the host, and that charge may not be stable. In our tests on oxides of Zn, Cd or main-group metals, DD-RSH-CAM's gap was usually wider than the measured one, in nine of them by 0.7 eV on average. So this gap may be too wide, and levels may lie nearer one edge or both than is given.", "The search can miss holes that are trapped on separate anions, and the hybrid was given a further start for them only where its notes say so, on one choice of atoms. So a state with several holes may lie lower than any here, by some tenths of an eV or more, which would move or add levels on the valence band's side."]}, "run_times": ["HSE06 single point, with a search for lower states, in our DFT code, 2 runs (84 atoms): 92 to 163 s each on 8 vCPUs (AMD EPYC).", "HSE06 relaxation, with a search for lower states, in our DFT code, 6 runs (84 atoms): 75 to 4,411 s each on 8 vCPUs (AMD EPYC, Intel Xeon).", "HSE06 band edges of the host in our DFT code (14 atoms): 12 s on 16 vCPUs (AMD EPYC).", "HSE06 relaxation of the host's own cell in our DFT code (14 atoms): 20 s on 8 vCPUs (AMD EPYC).", "HSE06 band edges of the host in our DFT code (14 atoms): 80 s on 8 vCPUs (Intel Xeon).", "DD-RSH-CAM single point, with a search for lower states, in our DFT code, 2 runs (84 atoms): 154 to 335 s each on 8 vCPUs (AMD EPYC).", "DD-RSH-CAM relaxation, with a search for lower states, in our DFT code, 6 runs (84 atoms): 305 to 1,505 s each on 8 vCPUs (AMD EPYC, Intel Xeon).", "DD-RSH-CAM band edges of the host in our DFT code (14 atoms): 18 s on 16 vCPUs (AMD EPYC).", "DD-RSH-CAM relaxation of the host's own cell in our DFT code (14 atoms): 108 s on 8 vCPUs (Intel Xeon).", "DD-RSH-CAM band edges of the host in our DFT code (14 atoms): 52 s on 8 vCPUs (AMD EPYC).", "HSE06 single point of a reference in our DFT code, 2 runs (1 to 2 atoms): 18 to 24 s each on 8 vCPUs (AMD EPYC).", "r²SCAN single point, with a search for lower states, in our DFT code, 3 runs (84 atoms): 31 to 34 s each on 8 vCPUs (AMD EPYC).", "r²SCAN single point of a reference in our DFT code, 2 runs (1 to 2 atoms): 4 s each on 8 vCPUs (AMD EPYC)."]}